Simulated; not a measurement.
{"molecule": "Zn(OMe)", "what": "The cross section and rate for the ionisation of methoxozinc by electrons, with its polarisability, in the gas", "formula": "CH3OZn", "ligands": {"OMe": "methoxo"}, "about": "Each species is calculated as one molecule in vacuum, in its lowest form found. Molecules are chosen to fill series, and some have never been made.", "series": ["The ions of M(OMe), in the gas", "The ions of ZnX, in the gas"], "method": {"structure": "The lowest form found of the neutral, a doublet, from starts that the learned potential OrbMol-v2 proposed. It was relaxed in ωB97X-D3(BJ), in PySCF.", "cross_section": "The binary-encounter-Bethe (BEB) model of Kim and Rudd (Phys. Rev. A 50, 3954), a formula with no fitted constant, on the binding and kinetic energies of Hartree–Fock orbitals from PySCF 2.15.1. Those are in def2-TZVP. The level with the largest share (98%) of the orbital that ωB97X-D3(BJ)'s ion lacks is moved to ωB97M-V's vertical ionisation energy, as is any that lies above that, and the others keep Hartree–Fock's energies, which are often too deep. The rates depend strongly on those levels, so they're rougher than the peak. It's the total over all the ions that a collision gives, but leaves out excitation followed by autoionisation. Orbitals of like energies are listed together. Atoms beyond Ne have that basis uncontracted, and SBKJC core potentials, after Huo and Kim (Chem. Phys. Lett. 319, 576). Ionisation from those cores is left out.", "on_G₀W₀'s_levels": "The same sum, on ωB97X-D3(BJ)'s orbitals in that basis, with their binding energies from PySCF's G₀W₀ (density-fitted, by analytic continuation), and with no level moved. Each estimates a band of the photoelectron spectrum, without spin–orbit coupling, though beyond about 20 eV a real band often breaks up into satellites. Levels that DFT puts deeper than 40 eV only keep DFT's energies, and are marked so. A level's make-up is Löwdin's, in the free atoms' orbitals. Each spin has levels of its own, which only roughly stand for the ion's multiplets.", "dipole_and_polarisability": "ωB97M-V without its VV10 term, in PySCF, with all electrons in x2c-TZVPPall and diffuse functions. The polarisability is the electronic part alone, from the dipole in small static fields."}, "checks_against_measurements": ["On 13 measured peak cross sections of main-group molecules (etchants, CO2 and halides of Si, Ga, Ge and Sn), BEB on Hartree–Fock's levels is off by a mean of 1.54 Å² (20.6%), and it misses the limits that were set beforehand (20% in values, 50% in their differences, and 85% of those with the right sign). Its mean signed error is -9.8%, and its largest is 3.71 Å². Its differences between related molecules are 38% off, and 10 of the 11 that are clearly not zero have the right sign. On those 13, BEB on G₀W₀'s levels is off by 22.7%, and misses the limits too. On 7 more (alcohols, oxides of nitrogen and C2H2), which are too few to judge, the two are off by 12.5% and 20.6%, or 16.1% and 19.5% with a rough value for SiMe4.", "The rates, and the cross sections away from the peak, aren't checked.", "On 240 measured photoelectron bands up to 20 eV, of 50 small closed-shell molecules with no metal (matched in order), G₀W₀ is off by a mean of 0.24 eV (1.6%) and at most 1.0 eV, which passes the limit of 3% that was set beforehand. On 58 measured first bands of closed shells, many with heavy atoms, G₀W₀ is off by a mean of 0.15 eV (1.3%) and at most 0.5 eV, which passes the limit of 3% that was set beforehand. Radicals' aren't checked.", "On 16 measured polarisabilities (of hydrides, halides, three metallocenes and OsO4), ωB97M-V is off by a mean of 0.31 Å³ (3.6%), which passes the limit of 6% that was set beforehand, as do its trends. It had no case like this one, so this counts as unchecked."], "vertical_ionisation_energy_eV": {"ωB97M-V": 8.48, "PBE0-D3(BJ)": 8.47, "r²SCAN-D4": 8.55, "B2GP-PLYP-D3(BJ)": 8.42, "CCSD(T)": 8.41}, "Hartree–Fock_orbitals_[binding_eV,kinetic_eV,electrons]": [[8.6, 20.5, 1, "moved to the ionisation energy"], [10.9, 55.2, 3], [11.5, 51.4, 1], [15.0, 56.1, 2], [15.9, 34.2, 2], [15.9, 38.2, 1], [16.3, 46.2, 1], [21.6, 263.9, 2], [21.9, 300.2, 8], [24.1, 64.3, 2], [34.6, 70.3, 2], [106.5, 151.1, 6], [158.7, 79.1, 2], [306.0, 436.0, 2], [557.7, 794.5, 2]], "BEB_cross_section_Å²": {"10 eV": 0.196, "12 eV": 0.59, "15 eV": 1.35, "20 eV": 2.79, "30 eV": 4.93, "50 eV": 6.86, "70 eV": 7.4, "100 eV": 7.4, "200 eV": 6.29, "500 eV": 4.05, "1000 eV": 2.59}, "its_peak": {"eV": 83, "Å²": 7.47}, "BEB_rate_coefficient_for_Maxwellian_electrons_m³_per_s": {"kT = 2 eV": {"value": 3e-16, "with_the_methods'_highest_and_lowest_ionisation_energies": [2.9e-16, 3.1e-16]}, "kT = 3 eV": {"value": 2e-15, "with_the_methods'_highest_and_lowest_ionisation_energies": [1.9e-15, 2e-15]}, "kT = 5 eV": {"value": 1.1e-14, "with_the_methods'_highest_and_lowest_ionisation_energies": [1.1e-14, 1.1e-14]}, "kT = 10 eV": {"value": 5.2e-14, "with_the_methods'_highest_and_lowest_ionisation_energies": [5.2e-14, 5.2e-14]}}, "on_G₀W₀'s_levels": {"G₀W₀_levels_[binding_eV,kinetic_eV,electrons,make-up]": [[8.5, 31.0, 1, "63% Zn 4s, 21% O 2p"], [9.8, 61.1, 2, "77% O 2p"], [10.0, 55.0, 1, "62% O 2p"], [10.6, 52.3, 1, "54% O 2p"], [14.0, 78.1, 2, "48% O 2p, 22% C 2p"], [14.9, 39.5, 2, "51% C 2p, 27% H 1s"], [14.9, 59.9, 1, "44% C 2p, 22% H 1s"], [15.1, 73.7, 1, "39% C 2p, 22% O 2p"], [17.4, 243.2, 2, "78% Zn 3d"], [17.4, 297.0, 8, "98% Zn 3d"], [21.6, 49.2, 2, "35% C 2s, 31% H 1s"], [29.5, 70.4, 2, "66% O 2s"], [90.5, 150.4, 6, "100% Zn 3p", "DFT's"], [137.8, 78.7, 2, "100% Zn 3s", "DFT's"], [280.2, 435.6, 2, "99% C 1s", "DFT's"], [521.8, 793.9, 2, "100% O 1s", "DFT's"]], "BEB_cross_section_Å²": {"10 eV": 0.18, "12 eV": 0.719, "15 eV": 1.53, "20 eV": 3.13, "30 eV": 5.48, "50 eV": 7.59, "70 eV": 8.21, "100 eV": 8.26, "200 eV": 7.12, "500 eV": 4.64, "1000 eV": 2.98}, "its_peak": {"eV": 86, "Å²": 8.31}, "BEB_rate_coefficient_for_Maxwellian_electrons_m³_per_s": {"kT = 2 eV": 3.4e-16, "kT = 3 eV": 2.2e-15, "kT = 5 eV": 1.2e-14, "kT = 10 eV": 5.8e-14}, "agreement": "Its first level, at 8.46 eV, is within 1% of ωB97M-V's vertical ionisation energy. Its peak is 11% above that on Hartree–Fock's levels, and its rate at kT = 3 eV is 14% above theirs."}, "in_ωB97M-V": {"dipole_moment_D": 1.64, "mean_polarisability_Å³": 8.05}, "atoms_in_ωB97X-D3(BJ)_Å": "Zn 0.000 0.000 0.000; C -0.552 2.557 -1.203; O -0.804 1.174 -1.137; H -1.207 2.996 -1.965; H -0.758 3.071 -0.254; H 0.485 2.783 -1.490", "run_times": ["ωB97X-D3(BJ) relaxations of a neutral species, with its vibrations, and its single points in four functionals and with spin–orbit coupling, and its ions at that structure, its Hartree–Fock orbitals and its dipole in small fields, in PySCF (6 atoms): 242 s on 4 vCPUs (AMD EPYC).", "ωB97X-D3(BJ) single points of a neutral and its cation, with the neutral's Hartree–Fock orbitals and G0W0 levels, in PySCF (6 atoms): 27 s on 4 vCPUs (AMD EPYC)."]}